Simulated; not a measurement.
{"formula": "K3Pr2PmO6", "space_group": "C2/m", "property": "band gap", "method": {"name": "HSE06, without phonons or spin–orbit coupling", "program": "our DFT code", "known_error": "In our tests on crystals other than halides to which it gave 4 to 6 eV, HSE06 missed 14 measured band gaps by 0.4 eV on average, nearly always too narrow, and 28 edges of absorption by as much, either way."}, "notes": ["Real 4f levels can lie within the gap, and absorb light below it.", "Coordinates of k are in the reciprocal axes of the conventional cell.", "The remaining notes are on the crystal's structure and ground state.", "Pr and Pm are calculated as trivalent, with their 4f electrons held in the core, so those moments and levels are left out. Their PAW files are pslibrary's, regenerated with an added f projector that was set by agreement with VASP.", "Pr's filled 4f level can really lie above the anions' bands, and narrow the gap greatly. Pr₂O₃'s measured optical gap is 3.9 eV (quoted by Boust et al., arXiv:2110.00400), while in our test HSE06 gave 5.3 with Pr's 4f shell frozen."], "structure": {"cell": {"a": 6.302, "b": 10.917, "c": 6.59, "beta": 108.58}, "sites": [["K", "2a", 0, 0, 0], ["K", "4g", 0, 0.3347, 0], ["Pr", "4h", 0, 0.1667, 0.5], ["Pm", "2d", 0, 0.5, 0.5], ["O", "4i", 0.2359, 0, 0.6935], ["O", "8j", 0.2289, 0.3357, 0.6939]], "relaxed_in": "r²SCAN", "starting_structure": "a calculated one from the Alexandria database"}, "values": {"band_gap_eV": 5.11, "gap_type": "indirect", "valence_top_at": "Γ", "conduction_bottom_at": "zone-boundary point k = (0, 1, 0)", "least_direct_gap_eV": 5.17, "least_direct_gap_at": "zone-boundary point k = (0, 1, 0)"}, "ground_state": {"method": "r²SCAN", "program": "our DFT code", "energy_above_hull_meV_per_atom": 1, "band_gap_eV": 4.09, "magnetic_order_without_4f_moments": "none"}, "run_times": {"this_property": ["Our DFT code, HSE06 single point with band energies (12 atoms, 3×3×3 k-mesh, bands at 6 k-points): 93 s on 16 vCPUs (Intel Xeon)."]}}